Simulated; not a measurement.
{"formula": "Ca2Ge", "space_group": "Pnma", "property": "refractive index and optical absorption", "method": {"name": "r²SCAN by independent particles, moved to HSE06's gap, without excitons, local fields, phonons or spin–orbit coupling", "program": "dft", "known_error": "In our tests on 54 crystals with direct gaps over 1.2 eV, it missed the refractive index measured below the gap by 3% on average, while Abbe numbers were about a quarter too high, and absorption near the edge was often only half the measured."}, "structure": {"cell": {"a": 7.654, "b": 4.832, "c": 9.015}, "sites": [["Ca", "4c", 0.0188, 0.25, 0.1768], ["Ca", "4c", 0.1531, 0.25, 0.5757], ["Ge", "4c", 0.2536, 0.25, 0.8965]], "relaxed_in": "r²SCAN", "starting_structure": "a calculated one from the Materials Project"}, "values": {"refractive_index_at_long_wavelengths": 3.59, "electronic_permittivity": 12.9, "refractive_index_at_589_nm": 4.69, "refractive_index_at_589_nm_by_polarisation": {"along a": 4.3, "along b": 4.48, "along c": 5.28}, "birefringence_at_long_wavelengths": 0.126, "birefringence_at_589_nm": 0.972, "abbe_number": null, "onset_of_direct_absorption_at_1_per_μm_eV": 1.16, "onset_above_band_gap_eV": 0.42, "onset_of_direct_absorption_at_10_per_μm_eV": 1.75, "direct_absorption_at_589_nm_per_μm": 47, "efficiency_of_an_ideal_solar_cell_0.5_μm_thick_by_direct_absorption_percent": 17.5}, "ground_state": {"method": "r²SCAN", "program": "dft", "energy_above_hull_meV_per_atom": 0, "magnetic_order": "none"}, "notes_on_the_results": {"notes": ["Every transition is moved up by 0.14 eV, which makes the least direct gap 0.74 eV, as in HSE06. That is also its band gap.", "The transition across r²SCAN's least direct gap, at Γ, is forbidden or nearly so: its Kane energy 2|p|²/m is under 0.01 eV. The first transition at that point whose mean Kane energy is 1 eV or more lies 0.40 eV higher.", "Direct absorption that is under 1 per μm, but can still matter in a thick piece, begins at the least direct gap of 0.74 eV.", "Some polarisation reaches 1 per μm at 1.13 eV, and at 1.62 eV all of them do, a spread of 0.49 eV. By axis, it is first reached at 1.48 eV along a, 1.13 eV along b and 1.62 eV along c.", "Up to 8 eV, the mean ε₂, smoothed, has a peak of 24 at 2.3 eV.", "Light of 589 nm lies above the direct gap, so the index there is the real part of a complex one, which we haven't tested and which can change fast with the wavelength. The mean index doesn't rise from 656 nm to 486, where it is 5.58 and 3.70, so it has no Abbe number.", "Sunlight (AM1.5G) offers 58.3 mA/cm² above the band gap of 0.74 eV, of which a film 500 nm thick on a mirror, with no reflection at its front, absorbs 42.0. With only the radiative loss of a perfect absorber with that gap, a film's efficiency would be 17.5%.", "The onsets share the error of HSE06's gap. In our tests on 27 semiconductors to which it gave under 1 eV, HSE06 missed the measured gap by 0.2 eV on average.", "The remaining notes are on the crystal's structure and ground state.", "At its size, the gap in r²SCAN is typically 20 to 40% too narrow, by our tests, and can be under half the real one."]}, "run_times": {"this_property": ["HSE06 single point with band energies (12 atoms, 54 k-points, bands at 3 k-points): 2.6 min on 16 vCPUs (AMD EPYC).", "r²SCAN single point with independent-particle optics, 2 runs (12 atoms, 108 k-points): 42 s (1 k-point for the optics, 59 empty bands) and 20 min (100 empty bands) on 4 vCPUs (AMD EPYC).", "Together these used 2.0 vCPU-hours."]}}